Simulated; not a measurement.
{"formula": "LiScPd2", "space_group": "P4/mmm", "property": "orbital make-up of the electronic states", "method": {"name": "r²SCAN, with Löwdin's projections of the states", "program": "our DFT code", "known_error": "In our tests on 61 crystals, our DFT code and VASP agreed within 0.05 eV on a centre and 1 point on a share nine times in ten, but another choice of orbitals often changes a share by 10 to 60% of itself, and typically moves a centre by 0.1 eV, or by 0.3 for an early metal's d and 0.7 for a metal's p."}, "notes": ["Our DFT code projects the states on free atoms' orbitals, made orthogonal by Löwdin's method, and our own script averages over energy, so counts and shares are approximate.", "A shell's centre is the mean energy of the middle 80% of its filled states, over all its element's atoms, and its marks are the means around their 10% and 90% points. Its count includes its share of the bonds, so a formally empty shell has one too.", "Energies are from the Fermi level, and states are counted down to −12 eV, or −17 for Sc 3d. A shell may have gaps between its marks, so its centre is a mean and needn't be a level. Weight in a distant band can pull a mark far out, and the centre too.", "Densities of states are of both spins, and are converged to about 5%, except beside narrow peaks and in dips. Those at the Fermi level are averaged over about 0.1 eV, so beside a steep edge they take in its tail.", "The d shell of Sc is wide enough to take in part of the neighbours' states, so its weight in the filled states and at the Fermi level can be too high."], "caution": "Some of these results are doubtful; see the notes after them.", "values": {"filled_shells": {"Sc 3d": {"electrons_per_atom": 1.8, "centre_eV": -2.51, "lower_mark_eV": -4.3, "upper_mark_eV": -0.3}, "Pd 4d": {"electrons_per_atom": 9.4, "centre_eV": -3.27, "lower_mark_eV": -4.3, "upper_mark_eV": -2.1}}, "states_at_the_fermi_level_per_eV_per_atom": 0.33, "mean_states_per_eV_per_atom_in_ranges_from_the_fermi_level": {"−1.5 to 0 eV": 0.34, "−0.3 to 0 eV": 0.32, "0 to 0.3 eV": 0.29, "0 to 1.5 eV": 0.48}, "shares_at_the_fermi_level_percent": {"Sc 3d": 38, "Pd 4d": 17, "the rest": 45}, "states_at_the_fermi_level_per_eV_per_atom_of_its_element": {"Sc 3d": 0.5, "Pd 4d": 0.11}}, "structure": {"cell": {"a": 3.256, "c": 5.884}, "sites": [["Li", "1a", 0, 0, 0], ["Sc", "1b", 0, 0, 0.5], ["Pd", "2h", 0.5, 0.5, 0.2384]], "relaxed_in": "r²SCAN", "starting_structure": "a calculated one from the Alexandria database"}, "ground_state": {"method": "r²SCAN", "program": "our DFT code", "energy_above_hull_meV_per_atom": 0, "magnetic_order": "none"}, "notes_on_the_results": {"notes": ["Within 1.5 eV of the Fermi level the density of states, per eV and atom and averaged over about 0.1 eV, is highest (1.02) at the upper end of that range. Within 1.5 eV of the Fermi level it is lowest (0.25) at +0.35 eV.", "The rest of the states lies in shells that aren't named, such as most elements' outer s, or in no orbital, as between the atoms. At the Fermi level it is so large that the named shells are a poor description. Most metals' empty p shells aren't projected on, so their neighbours' counts and shares take in part of that weight.", "The remaining notes are on the crystal's structure and ground state.", "Learned potentials relaxed some other structures of this formula and put them higher, and DFT didn't calculate them, so one may still be lower."]}, "run_times": {"this_property": ["Our DFT code, r²SCAN single point with density of states (4 atoms, 726 k-points, 4,400-point k-mesh for the density of states): 26 s on 4 vCPUs (Intel Xeon)."]}}